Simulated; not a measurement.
{"formula": "SnO", "space_group": "Cmce", "property": "surface energy and band edges", "of": {"face": "(1 1 0)", "termination": "O, with Sn at 0.14 Å beneath it as cut", "pattern": "2 of 2 that end so"}, "method": {"name": "r²SCAN+rVV10 on a slab, with HSE06 for the band edges that are marked so", "program": "dft", "known_error": "In our tests on ten faces, ionisation energies were on average 0.4 eV off in HSE06 and 0.8 in r²SCAN, and up to 1.1 and 1.7 too low (MgO), and seven faces' affinities 0.3 and 0.4 eV off on average, and up to 0.9 and 1.2; the surface energy is untested."}, "notes": ["Layers, chains or molecules can stay where the learned potential left them, with forces under the limit, so the outer atoms' moves are unsure.", "The cut parts a slightly buckled plane of atoms, and a face that ends in the whole plane can have very different values.", "The cut breaks 9.6 Sn–O (2.40 Å) bonds per nm², for the two new faces together.", "The slab is bare and stoichiometric. A learned potential (PET-OMat) chose its cut and starting positions, from which r²SCAN+rVV10 relaxed it, with its middle held. A reconstruction may have been missed.", "The values leave out spin–orbit coupling.", "The remaining notes are on the crystal's structure and ground state.", "The gap in r²SCAN+rVV10 is typically 20 to 30% too narrow, by our tests."], "caution": "Some of these results are doubtful; see the notes after them.", "values": {"surface_energy_J_per_m2": 0.3, "ionisation_energy_eV": 5.05, "electron_affinity_eV": 3.41, "ionisation_energy_hse06_eV": 5.32, "electron_affinity_hse06_eV": 3.23, "gap_at_face_eV": 1.64, "tensile_surface_stress_averaged_over_directions_N_per_m": -0.1, "outer_atoms_move_out_from_slab_middle_A": {"O": -0.18}}, "measured": ["Measured on SnO (P4/nmm): electron affinity 3.8 eV (printed film about 4 nm thick, UPS).", "Measured on SnO (P4/nmm): ionisation energy 4.65 eV (film, p-type, measured in air, photoelectron spectroscopy in air)."], "structure": {"cell": {"a": 4.509, "b": 5.162, "c": 12.143}, "sites": [["Sn", "8f", 0, 0.1799, 0.1142], ["O", "8f", 0, 0.221, 0.9392]], "relaxed_in": "r²SCAN+rVV10", "starting_structure": "a calculated one from the Materials Project", "slab": {"atoms": 48, "thickness_A": 20.4, "surface_cell": {"a": 3.43, "b": 12.14, "gamma": 90.0}}}, "ground_state": {"method": "r²SCAN+rVV10", "program": "dft", "energy_above_hull_meV_per_atom": 191, "magnetic_order": "none"}, "notes_on_the_results": {"notes": ["Relaxing forms new Sn–O bonds of 2.36 Å in place of severed ones.", "It moves Sn atoms by up to 1.4 Å, so the values are of a face that has rearranged, and may no longer end as it was cut.", "The surface stress isn't converged with thickness: a thinner slab gives 0.8 N/m.", "Another cut of this face gives 0.3 J/m².", "The remaining notes are on the crystal's structure and ground state.", "The crystal's relaxation began in space group Cmc2_1 with 8 atoms in the primitive cell, and ended within 0.03 Å of the higher symmetry of space group Cmce.", "Another structure of this formula, a measured one (COD 1100021) in space group P4/nmm, lies 152 meV per atom below the crystal."]}, "run_times": {"this_property": ["The learned potential PET-OMat, first guess at the structure, which DFT may not use (8 atoms): 10 s on 4 vCPUs (AMD EPYC).", "The learned potential PET-OMat, screening and relaxations of candidate slabs, 3 runs (at most 128 atoms): from 1.9 min (1 face) to 7.7 min (13 faces) on 16 vCPUs (AMD EPYC), summing to 12 min.", "r²SCAN+rVV10 relaxation in a fixed cell (8 atoms, 25 k-points, cell with vacuum, 4 steps): 11 s on 4 vCPUs (AMD EPYC).", "r²SCAN+rVV10 relaxation in a fixed cell, 7 runs (cell with vacuum): from 8 s (16 atoms, 25 k-points, 2 steps) to 60 s (48 atoms, 10 k-points, 9 steps) on 16 vCPUs (AMD EPYC), summing to 5.5 min.", "r²SCAN+rVV10 single point, 9 runs: from 7 s (8 atoms, 72 k-points) to 23 s (32 atoms, 4 k-points, cell with vacuum) on 4 vCPUs (AMD EPYC), summing to 2.2 min.", "r²SCAN+rVV10 single point, 6 runs (12 k-points, cell with vacuum): from 21 s (32 atoms) to 34 s (48 atoms) on 16 vCPUs (AMD EPYC), summing to 2.6 min.", "r²SCAN+rVV10 single point with band energies, 4 runs (cell with vacuum): from 16 s (16 atoms, 36 k-points, bands at 43 k-points) to 66 s (48 atoms, 12 k-points, bands at 23 k-points) on 16 vCPUs (AMD EPYC), summing to 3.5 min.", "r²SCAN+rVV10 single point with band energies, 2 runs (8 atoms, bands at 1 k-point): 7 s (98 k-points) and 7 s (50 k-points) on 4 vCPUs (AMD EPYC).", "HSE06 single point with band energies (8 atoms, 98 k-points, bands at 5 k-points): 25 s on 16 vCPUs (Intel Xeon).", "HSE06 single point, 4 runs (cell with vacuum): from 24 s (8 atoms, 16 k-points) to 12 min (32 atoms, 4 k-points) on 16 vCPUs, summing to 28 min.", "Together these used 14 vCPU-hours.", "These runs were for 4 cuts of its faces together."]}}